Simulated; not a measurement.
{"formula": "Sm3Ga5O12", "space_group": "Ia-3d", "property": "elastic stiffness", "method": {"name": "r²SCAN, from the stresses under strains of about 1% with the atoms relaxed, at 0 K", "program": "our DFT code", "known_error": "In our tests of r²SCAN on semiconductors and insulators without moments, the bulk modulus was typically 6% from the measured one (167 crystals), and the shear modulus 4%, mostly too high (57)."}, "notes": ["The constants are the independent ones, in Voigt's notation.", "The first three moduli are a polycrystal's, as Hill's means of Reuss's and Voigt's bounds, and they give the sound speeds and the Debye temperature. The hydrostatic bulk modulus is a single crystal's, in the limit of zero pressure. The minimum conductivity is Cahill's estimate of what vibrations alone would carry in the same solid fully disordered, at high temperature, and isn't the crystal's.", "An elastically stable crystal can still have unstable vibrations.", "With 4f held in the core, any softening from those electrons' order or their response to a strain is left out. In our tests on 19 such crystals of trivalent lanthanides, eight of them elements, the bulk modulus was typically 4% from the measured one.", "The remaining notes are on the crystal's structure and ground state.", "Sm is calculated as trivalent, with its 4f electrons held in the core, so their moment and levels are left out. Its PAW file is pslibrary's, regenerated with an added f projector that was set by agreement with VASP.", "Sm's empty 4f level may really lie below the conduction band, and narrow the gap.", "The gap in r²SCAN is usually too narrow, unless a real 4f level lies inside it."], "structure": {"cell": {"a": 12.428}, "sites": [["Sm", "24c", 0.125, 0, 0.25], ["Ga", "16a", 0, 0, 0], ["Ga", "24d", 0.375, 0, 0.25], ["O", "96h", 0.0293, 0.0533, 0.6489]], "relaxed_in": "r²SCAN", "starting_structure": "a calculated one from the Materials Project"}, "values": {"bulk_modulus_GPa": 174, "shear_modulus_GPa": 86.8, "young_modulus_GPa": 223, "poisson_ratio": 0.29, "elastically_stable": true, "elastic_constants_GPa": {"C11": 287, "C12": 118, "C44": 88.4}, "density_g_per_cm3": 6.86, "hydrostatic_bulk_modulus_GPa": 174, "bulk_modulus_bounds_GPa": [174, 174], "shear_modulus_bounds_GPa": [86.8, 86.9], "universal_anisotropy_index": 0.01, "bulk_over_shear_modulus": 2.01, "young_moduli_along_x_y_z_GPa": [218, 218, 218], "linear_compressibilities_along_x_y_z_per_TPa": [1.91, 1.91, 1.91], "longitudinal_sound_speed_km_per_s": 6.5, "transverse_sound_speed_km_per_s": 3.56, "mean_sound_speed_km_per_s": 3.97, "debye_temperature_K": 516, "minimum_lattice_thermal_conductivity_W_per_m_K": 1.4}, "measured": ["Measured: C11 280.76 GPa (garnet).", "Measured: C11 280.76 GPa (garnet, single crystal, 293 K).", "Measured: C12 113.5 GPa (garnet).", "Measured: C44 86.04 GPa (garnet, single crystal, 293 K).", "Measured: C44 86 GPa (garnet).", "Measured: Debye temperature 510.5 K (garnet, cubic, 293 K, from elastic constants, Hill average of single-crystal constants, ultrasonic pulse).", "Measured: Debye temperature 512 K (garnet, from elastic constants).", "Measured: Poisson's ratio 0.285 (garnet, 293 K, Hill average of single-crystal elastic constants, ultrasonic pulse).", "Measured: bulk modulus 169.27 GPa (garnet, cubic, 293 K, adiabatic, from single-crystal elastic constants, ultrasonic pulse).", "Measured: density 6.857 g/cm³ (garnet, cubic, 293 K, X-ray).", "Measured: longitudinal speed of sound 6.421 km/s (garnet, cubic, 293 K, Hill average of single-crystal constants, ultrasonic pulse).", "Measured: longitudinal speed of sound 6.421 km/s (garnet, 293 K, Hill average of single-crystal elastic constants, ultrasonic pulse).", "Measured: shear modulus 85.06 GPa (garnet, cubic, 293 K, Hill average of single-crystal constants, ultrasonic pulse).", "Measured: shear modulus 85.06 GPa (garnet, 293 K, Hill average of single-crystal elastic constants, ultrasonic pulse).", "Measured: transverse speed of sound 3.522 km/s (garnet, cubic, 293 K, Hill average of single-crystal constants, ultrasonic pulse).", "Measured: transverse speed of sound 3.522 km/s (garnet, 293 K, Hill average of single-crystal elastic constants, ultrasonic pulse)."], "ground_state": {"method": "r²SCAN", "program": "our DFT code", "energy_above_hull_meV_per_atom": 0, "magnetic_order_without_4f_moments": "none"}, "run_times": {"this_property": ["Our DFT code, r²SCAN relaxation in a fixed cell for the elastic constants (80 atoms, 3×3×3 k-mesh, 4 steps): 1.8 min on 16 vCPUs (AMD EPYC).", "Our DFT code, r²SCAN relaxation in a fixed cell for the elastic constants (80 atoms, 3×3×3 k-mesh, 4 steps): 6 s on one H100 GPU.", "Together these used 29 vCPU-minutes and 6 s of an H100."]}}